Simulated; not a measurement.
{"formula": "CsPbErCl6", "space_group": "P312", "property": "band gap", "method": {"name": "HSE06, without phonons or spin–orbit coupling, but for the values that name the coupling", "program": "Our DFT code (and our DFT code for the ground state's spin–orbit coupling)", "known_error": "In our tests on ten halides of Tl or Pb, HSE06 without spin–orbit coupling missed the measured gap by 0.3 eV on average, either way."}, "notes": ["HSE06's band edges were sought on its k-mesh, at points where the ground state's bands lie at or near their edges, and where its own levels pointed to a narrower gap. So a place that symmetry doesn't fix is usually taken from those bands, and is only rough.", "Real 4f levels can lie within the gap, and absorb light below it.", "In our tests on five halides of Tl or Pb, HSE06's gap with the coupling was 0.4 to 1.0 eV narrower than the measured one.", "Coordinates of k are in the reciprocal axes of the conventional cell.", "The remaining notes are on the crystal's structure and ground state.", "Er is calculated as trivalent, with its 4f electrons held in the core, so their moment and levels are left out. Its PAW file is pslibrary's, regenerated with an added f projector that was set by agreement with VASP."], "values": {"band_gap_eV": 5.54, "gap_type": "indirect", "valence_top_at": "near k = (0.33, 0.33, 0.36)", "conduction_bottom_at": "A", "least_direct_gap_eV": 5.69, "least_direct_gap_at": "near k = (0.33, 0.33, 0.25)", "band_gap_with_spin_orbit_eV": 4.62, "least_direct_gap_with_spin_orbit_eV": 4.64}, "structure": {"cell": {"a": 7.27, "c": 7.145}, "sites": [["Cs", "1a", 0, 0, 0], ["Pb", "1d", "1/3", "2/3", 0.5], ["Er", "1f", "2/3", "1/3", 0.5], ["Cl", "6l", 0.392, 0.0277, 0.7144]], "relaxed_in": "r²SCAN+rVV10", "starting_structure": "a calculated one from the Alexandria database"}, "ground_state": {"method": "r²SCAN+rVV10", "program": "Our DFT code, and our DFT code for spin–orbit coupling", "energy_above_hull_meV_per_atom": 58, "band_gap_eV": 4.95, "band_gap_with_spin_orbit_eV": 4.03, "magnetic_order_without_4f_moments": "none"}, "notes_on_the_results": {"notes": ["The gap with spin–orbit coupling is HSE06's, less the 0.92 eV that the coupling takes from the gap in r²SCAN+rVV10 on this structure. That is only an estimate. The least direct gap with it is estimated in the same way. HSE06 itself wasn't run with the coupling, which the build that ran it can't add with 4f electrons in the core.", "The remaining notes are on the crystal's structure and ground state.", "The earlier builds can't add it with PAW files that hold 4f electrons in the core. The two runs' gaps are 4.02 eV with the coupling and 4.94 eV without it, and the gap that is given adds that change to the ground state's own."]}, "run_times": {"this_property": ["Our DFT code, HSE06 single point with band energies (9 atoms, 3×3×3 k-mesh, bands at 5 k-points): 82 s on 16 vCPUs (Intel Xeon)."]}}